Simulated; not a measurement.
{"formula": "NH4V(HPO3)2", "space_group": "Cmc2_1", "property": "magnetic ground state among collinear orders", "method": {"name": "r²SCAN+U+rVV10 (U = 1 eV on V)", "program": "dft", "known_error": "On oxides and halides with a U in our tests, it told rightly whether a magnet has a net moment or is an antiferromagnet in 158 of 184, missed measured ordered moments by 0.3 μB on average, and gave an order to 10 of 11 that really have none. Its competing phases and elements may have used any of our builds. Put on one zero, their energies agreed within 0.13 meV per atom in nine of ten, but about one magnetic run in fifty ended in another state."}, "notes": ["The moments are spins alone, and a site's is that within a sphere whose radius is about 0.4 of its atom's shortest bond.", "In our tests on oxides, the gap in r²SCAN with a U missed measured ones by 0.5 eV on average, and was about as often too wide as too narrow.", "With a U, an order of the d orbitals can distort a crystal far more than it really does."], "caution": "Some of these results are doubtful; see the notes after them.", "values": {"magnetic_order": "antiferromagnetic", "kind_of_order_is_decided_in_this_method": true, "net_moment_μB_per_formula_unit": 0.0, "site_moments_μB": {"V": [1.55, -1.55]}, "list_of_orders": [{"order": "the ground state's order (spins opposed in all of the V–V pairs at 5.31 Å, half at 5.37 Å and all at 6.95 Å)", "energy_meV_per_magnetic_atom": -1.1}, {"order": "spins opposed in all of the V–V pairs at 5.31 Å, half at 5.37 Å and half at 6.95 Å", "energy_meV_per_magnetic_atom": -1.1}, {"order": "spins opposed in all of the V–V pairs at 5.31 Å, half at 5.37 Å and none at 6.95 Å", "energy_meV_per_magnetic_atom": -1.1}, {"order": "spins opposed in none of the V–V pairs at 5.31 Å, all at 5.37 Å and half at 6.95 Å", "energy_meV_per_magnetic_atom": -0.7}, {"order": "parallel spins", "energy_meV_per_magnetic_atom": 0}]}, "structure": {"cell": {"a": 5.306, "b": 9.335, "c": 12.364}, "sites": [["N", "4a", 0, 0.1719, 0], ["H", "4a", 0, 0.0973, 0.0619], ["H", "4a", 0, 0.1712, 0.5501], ["H", "4a", 0, 0.2706, 0.0347], ["H", "4a", 0, 0.5, 0.2339], ["H", "8b", 0.1602, 0.1617, 0.9538], ["V", "4a", 0, 0.1702, 0.2916], ["P", "4a", 0, 0.1625, 0.663], ["P", "4a", 0, 0.4963, 0.8465], ["O", "4a", 0, 0.0024, 0.6875], ["O", "4a", 0, 0.3495, 0.3904], ["O", "8b", 0.2373, 0.4173, 0.8846], ["O", "8b", 0.2381, 0.2387, 0.7002]], "relaxed_in": "r²SCAN+U+rVV10 (U = 1 eV on V)", "starting_structure": "a calculated one from the Materials Cloud three-dimensional crystals database, as copied in the data set Massive Atomic Diversity"}, "ground_state": {"method": "r²SCAN+U+rVV10", "program": "dft", "energy_above_hull_meV_per_atom": 0}, "notes_on_the_results": {"notes": ["By their coarse meshes of k-points, the list's energies can be several meV off.", "The crystal's relaxation began in space group P6_3mc with 32 atoms in the primitive cell, and didn't keep that symmetry.", "Spins are opposed in all of the V–V pairs at 5.31 Å and in half at 5.37 Å. The spins form (110) layers 1.6 to 3.0 Å apart, two up and two down. In the usual hexagonal axes of the undistorted crystal, they are (100) layers.", "This is the lowest state found from ten collinear starts. The list's distances and energies, per V, are from rougher runs with fewer k-points, on the structure relaxed from parallel spins. With the full k-points, and relaxed only where that promised a gain, this state lies 1.1 meV per V below parallel spins. Relaxing this order promised next to no gain, so its structure is the one to which the parallel start relaxed. The list leaves out further states, from −0.7 up.", "The electrons with a U may settle in several states, and this is the lowest that a search found in this cell. The orbitals with a U have less symmetry than the starting structure, and the atoms were free to follow. A run that starts from free atoms' orbitals, with high parallel spins, ends instead in a metal. That lies 19 meV per atom above the lowest state that a search of the orbitals finds, with both on a starting guess that a learned potential had relaxed and DFT hadn't."]}}